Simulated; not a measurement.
{"formula": "Pd5AgAs", "space_group": "P4/mmm", "property": "optical response and colour of a metal", "method": {"name": "r²SCAN", "program": "dft", "known_error": "In our tests on 21 metals, its reflectance near 633 nm missed the measured one by 4 percentage points in the median, but by 19 to 28 in copper, TiN and AuAl₂, and in an earlier test by 38 in VN."}, "notes": ["The spectrum is that of independent particles, without local fields or spin–orbit coupling. The free electrons' damping isn't calculated, but taken as 0.1 eV. The transitions between bands are smeared by 0.1 eV, and their lifetimes, which would smooth peaks and dips, are left out.", "A reflectance is a flat surface's at normal incidence, and the colour is that of its mirror reflection in daylight. They and ε are means over polarisations. The film is free-standing and has that mean ε, and the sunlight is AM1.5G. The sphere is far smaller than the wavelength, and a value for a range is a mean over photon energy.", "The lowest plasmon is taken as the first energy at which ε₁ rises through zero with an ε₂ under 2, or under 5 if that zero is sharp."], "structure": {"cell": {"a": 3.998, "c": 6.977}, "sites": [["Pd", "1a", 0, 0, 0], ["Pd", "4i", 0, 0.5, 0.2888], ["Ag", "1c", 0.5, 0.5, 0], ["As", "1b", 0, 0, 0.5]], "relaxed_in": "r²SCAN", "starting_structure": "a guess, made by putting other elements into a structure that a learned potential had relaxed, and scaling its cell"}, "values": {"unscreened_plasma_energy_of_free_electrons_eV": 5.19, "least_unscreened_plasma_energy_over_polarisations_eV": 5.1, "polarisation_of_plasmon_and_onset": "none, as they are those of the mean ε", "lowest_plasmon_eV": null, "interband_onset_eV": null, "reflectance_percent": {"450 nm": 53, "550 nm": 55, "633 nm": 58, "650 nm": 59}, "permittivity_at_633_nm": {"ε1": -5.0, "ε2": 16}, "interband_ε2": {"0.5 eV": 42, "0.75 eV": 37, "1 eV": 39, "1.25 eV": 33, "1.5 eV": 23, "2 eV": 16, "3 eV": 12, "5 eV": 4.6}, "plasmonic_quality_−ε1/ε2_at_633_nm": 0.3, "colour_CIELAB": {"L*": 79, "a*": 1, "b*": 2, "C*": 2}, "sunlight_absorbed_by_an_opaque_piece_percent": 37, "daylight_through_a_10_nm_film_percent": 27, "width_of_hyperbolic_range_eV": 0.0, "absorption_of_a_small_sphere_in_water_um2_per_um3": {"400 to 700 nm": 18, "700 to 1350 nm": 5.0}, "mean_interband_ε2_from_800_to_2500_nm": 35}, "ground_state": {"method": "r²SCAN", "program": "dft", "energy_above_hull_meV_per_atom": 0, "magnetic_order": "none"}, "notes_on_the_results": {"notes": ["The free electrons' plasma energy is 5.19 eV (5.1 across c and 5.4 along c). The mean ε₁ first rises through zero at 6.33 eV, but with an ε₂ of 3.6 that is too damped to count as a plasmon. With such a loss a zero counts only if its width is under a fifth of its energy, and this one's width is more than that energy. The mean ε has no plasmon up to 24 eV.", "The mean ε₂ of the transitions between bands is already over 1 at 0.3 eV, the lowest energy that is looked at, so no onset is given.", "At 633 nm, depending on the polarisation, it reflects 59% across c and 54% along c, a contrast of 6 points by the unrounded values.", "The absorption of a small sphere of it in water has no strong, clear peak between 0.5 and 5 eV, but rises to 90 μm² per μm³ by 5 eV. The sphere's plasmon needs ε₁ near −3.5 and a small ε₂.", "From 6.31 eV to 6.39 eV, ε₁ is negative for one polarisation and positive for another. But to count as hyperbolic it has to be larger in size than ε₂ in both, and no such range is 0.05 eV wide. Within that stretch it comes nearest at 6.34 eV, where ε is 0.05 + 3.5i across c and −0.05 + 3.9i along c."]}, "run_times": {"this_property": ["r²SCAN single point with independent-particle optics (7 atoms, 512 k-points, 123 bands, k·p interpolation between the k-points): 90 s on 4 vCPUs (AMD EPYC)."]}}